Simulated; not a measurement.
{"formula": "C2H6Br2SSe", "space_group": "P2_1/c", "property": "relaxed structure and formation energy", "method": {"name": "r²SCAN+rVV10", "program": "dft", "known_error": "On molecular and organic crystals with hydrogen in our tests, none with a Hubbard U, it put 14 formation energies 0.1 eV per atom below their measured enthalpies, and made volumes 5% too small, on average. Its competing phases and elements may have used any of our builds. Put on one zero, their energies agreed within 0.13 meV per atom in nine of ten, but about one magnetic run in fifty ended in another state."}, "notes": ["The hull is built from a list of measured and predicted phases of these elements, in the same method. Most of those were relaxed by a learned potential and then loosely by DFT, which in a few left the potential's cell as it was.", "The formation energy leaves out zero-point energy, which matters with so much hydrogen.", "The cohesive energy is relative to free atoms, and not to free molecules.", "The groups are judged by their atoms' distances, and leave out bonds to metals.", "A label such as C1 counts that element's sites, in the structure's order.", "Our list of phases has no other structure of this formula, so none was compared.", "In a crystal of molecules, the gap in r²SCAN+rVV10 was typically 35 to 45% narrower than by G₀W₀ in our tests."], "values": {"formation_energy_eV_per_atom": -0.195, "energy_above_hull_meV_per_atom": 8, "cohesive_energy_eV_per_atom": 3.38, "band_gap_eV": 2.51, "gap_is_direct": true, "least_direct_gap_eV": 2.51, "density_g_per_cm3": 2.81, "volume_Å3_per_atom": 14.81, "magnetic_order": "none", "covalent_groups_of_non_metals_per_formula_unit": {"C2H6BrSSe": 1}, "dimensions_of_bonding": 0, "is_polar": false, "nearest_neighbours_Å": {"C–H": 1.09, "C–S": 1.79, "Se–S": 2.28, "Se–Br": 2.49}, "neighbours": {"C1 and C2": "3 H at 1.09 Å and 1 S at 1.79 Å", "H1, H2, H3, H4, H5 and H6": "1 C at 1.09 Å", "Se": "1 S at 2.28 Å and 2 Br at 2.49 and 2.71 Å", "S": "2 C at 1.79 Å (101° apart) and 1 Se at 2.28 Å", "Br1 and Br2": "1 Se at 2.49 to 2.71 Å"}, "lowest_mixture_of_other_formulas": [{"formula": "H3SBr", "space_group": "R3m", "share_of_atoms": 0.417, "formation_energy_eV_per_atom": -0.253, "structure_is_from": "OQMD"}, {"formula": "CH4", "space_group": "I-43m", "share_of_atoms": 0.208, "formation_energy_eV_per_atom": -0.258, "structure_is_from": "the Materials Project"}, {"formula": "HBr", "space_group": "Cmc2_1", "share_of_atoms": 0.167, "formation_energy_eV_per_atom": -0.264, "structure_is_from": "the Materials Project"}, {"formula": "C", "share_of_atoms": 0.125}, {"formula": "Se", "share_of_atoms": 0.083}], "energy_above_that_mixture_meV_per_atom": 8}, "measured": ["Measured at 100 K: a = 6.518 Å, b = 6.895 Å, c = 16.170 Å and β = 100.59° (Jolleys et al., Dalton Transactions, 2012; COD 7022435). The relaxed volume is 0.5% smaller. In the measured cell, the relaxed fractional coordinates put every atom but H within 0.15 Å of its measured place, and every H within 0.28 Å. A measured place of H is often rough, above all where it was found with X-rays, which hardly see H and put it too near the atom that it is bonded to.", "Measured: volume 14.88 Å³/atom (100 K, diffraction)."], "structure": {"cell": {"a": 6.515, "b": 6.935, "c": 16.026, "beta": 101.05}, "sites": [["C", "4e", 0.1328, 0.0681, 0.1635], ["C", "4e", 0.1811, 0.7051, 0.9276], ["H", "4e", 0.0587, 0.5988, 0.93], ["H", "4e", 0.1056, 0.5365, 0.6119], ["H", "4e", 0.1915, 0.6893, 0.4786], ["H", "4e", 0.197, 0.5001, 0.7239], ["H", "4e", 0.2359, 0.1841, 0.1508], ["H", "4e", 0.3302, 0.6338, 0.9286], ["Se", "4e", 0.3327, 0.0726, 0.826], ["S", "4e", 0.1088, 0.6796, 0.3263], ["Br", "4e", 0.2756, 0.1996, 0.9649], ["Br", "4e", 0.3789, 0.5616, 0.1716]], "relaxed_in": "r²SCAN+rVV10", "before_relaxation": {"source": "a measured one from the Crystallography Open Database", "space_group": "P2_1/c", "cell": {"a": 6.518, "b": 6.895, "c": 16.17, "beta": 100.59}, "sites": [["C", "4e", 0.134, 0.0476, 0.1618], ["C", "4e", 0.1787, 0.7123, 0.9221], ["H", "4e", 0.0727, 0.6142, 0.9268], ["H", "4e", 0.1087, 0.5369, 0.6122], ["H", "4e", 0.1894, 0.6966, 0.4693], ["H", "4e", 0.1898, 0.5294, 0.7118], ["H", "4e", 0.2349, 0.1483, 0.1541], ["H", "4e", 0.3138, 0.6489, 0.9235], ["Se", "4e", 0.3319, 0.0906, 0.8279], ["S", "4e", 0.1059, 0.6587, 0.3249], ["Br", "4e", 0.2812, 0.2076, 0.9655], ["Br", "4e", 0.375, 0.5416, 0.1724]]}}, "notes_on_the_results": {"notes": ["DFT reaches this structure both by itself and after a learned potential has taken the relaxation's first steps. No distortion of lower symmetry was looked for, except any that an order of spins or orbitals brings, so the crystal may be unstable against one.", "The strongest bonds, judged by their lengths, form separate C₂H₆SeSBr₂ groups, and the shortest contact between those is H–H at 2.54 Å. Between atoms other than H it is Se–Br at 3.15 Å.", "The formation energy is relative to graphite, H₂ molecules, trigonal Se, orthorhombic S₈ and solid Br₂.", "No moments survive from a start with parallel spins.", "The band gap is direct, at Γ."]}, "run_times": {"relaxation_and_ground_state": ["The learned potential PET-MAD, first guess at the structure, which DFT may not use (48 atoms): 18 s on 4 vCPUs (Intel Xeon).", "r²SCAN+rVV10 single point, 2 runs (48 atoms, spin-polarised): 13 s (18 k-points) and 32 s (12 k-points) on 16 vCPUs.", "r²SCAN+rVV10 relaxation, 5 runs (48 atoms): from 10 s (18 k-points, 2 steps) to 41 s (12 k-points, 9 steps) on 16 vCPUs, summing to 2.1 min.", "r²SCAN+rVV10 single point with band energies, 2 runs (48 atoms, 18 k-points): 12 s (bands at 20 k-points) and 15 s (bands at 42 k-points) on 16 vCPUs (AMD EPYC).", "Together these used 54 vCPU-minutes."]}}